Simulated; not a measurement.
{"formula": "Nd3Te4", "space_group": "I-43d", "property": "relaxed structure and ground state", "method": {"name": "MS2", "program": "VASP 6.6.1", "in_general": "The crystal is relaxed with density functional theory in VASP, a plane-wave PAW code, using MS2, a meta-GGA functional, with spin. DFT starts from a learned potential's guess (PET-MAD or PET-OMat) where that lies near the starting structure, and from the starting structure too where the guess goes far. A few collinear magnetic orders are tried wherever a moment survives, and the relaxation keeps the starting symmetry unless such an order lowers it. All this is at 0 K, for perfectly ordered crystals, without zero-point energy, spin–orbit coupling, a Hubbard U or long-range dispersion forces. VASP gives the energies, forces and stresses, and our own optimiser moves the atoms and the cell, with the stress corrected for the finite cutoff. In our tests, runs on one structure settled in states up to 0.17 eV per atom apart, and volumes were up to 8% too small.", "caveats": ["Holding 4f in the core can leave false steps in formation energy against La and Lu, which keep it in the valence. We haven't measured them in MS2. A frozen 4f shell overstates the lanthanides' contraction. In our r²SCAN tests against measured cells, insulators' volumes were typically 2% too large with Pr or Nd and 1 to 2% too small with Dy to Tm, against 0.5% too large with Y, La or Lu.", "Our PAW files hold the 4f electrons of Nd in the core, as those of a trivalent ion, so its 4f moments and levels are left out unless a method treats that shell by name."]}, "notes": ["Nd is calculated as trivalent, with its 4f electrons held in the core, so their moment and levels are left out.", "Holding 4f in the core can leave false steps in formation energy against La and Lu, which keep it in the valence. We haven't measured them in MS2. A frozen 4f shell overstates the lanthanides' contraction. In our r²SCAN tests against measured cells, insulators' volumes were typically 2% too large with Pr or Nd and 1 to 2% too small with Dy to Tm, against 0.5% too large with Y, La or Lu."], "structure": {"cell": {"a": 9.417}, "sites": [["Nd", "12a", 0.375, 0, 0.25], ["Te", "16c", 0.0761, 0.0761, 0.0761]], "relaxed_in": "MS2", "starting_structure": "a measured one from the Crystallography Open Database", "before_relaxation": {"space_group": "I-43d", "cell": {"a": 9.43}, "sites": [["Nd", "12a", 0.375, 0, 0.25], ["Te", "16c", 0.083, 0.083, 0.083]]}}, "values": {"volume_Å3_per_atom": 29.83, "density_g_per_cm3": 7.5, "formation_energy_eV_per_atom": -1.524, "band_gap_eV": 0.0, "magnetic_order_without_4f_moments": "none"}, "measured": ["Measured at an unlisted temperature: a = 9.430 Å (Inorganic Materials (USSR) 2, 1506, 1966; COD 1539507). The relaxed volume is 0.4% smaller. In the measured cell, the relaxed fractional coordinates put every atom within 0.12 Å of its measured place."], "notes_on_the_results": {"notes": ["Relaxed Nd₃Te₄: space group I-43d, 14 atoms in the primitive cell, 29.83 Å³ per atom, 7.50 g/cm³", "Neighbours: Nd has 8 Te (4 at 3.19 and 4 at 3.33 Å). Te has 6 Nd (3 at 3.19 and 3 at 3.33 Å).", "Formation energy: −1.524 eV per atom, from double hcp Nd (space group P6_3/mmc) and trigonal Te (space group P3_121).", "Magnetism: no moments. No lower state came from starting with parallel spins. Nd's 4f moment is left out, since its 4f electrons are held in the core.", "Band gap (MS2): none, so it is a metal. The density of states at the Fermi level, averaged over about 0.1 eV, is 0.68 per eV per atom."]}, "run_times": {"this_calculation": ["VASP, MS2 single point, 4 runs (14 atoms): from 2.1 min (4×4×4 k-mesh, light settings) to 6.8 min (4×4×4 k-mesh, spin-polarised, light settings) on 4 vCPUs (AMD EPYC), summing to 16 min.", "The learned potential PET-OMat, finite-difference Hessian to precondition DFT's relaxation (14 atoms): 8 s on 4 vCPUs (Intel Xeon).", "VASP, MS2 relaxation (14 atoms, 4×4×4 k-mesh, 3 steps): 3.6 min on 16 vCPUs (AMD EPYC).", "VASP, MS2 single point with band energies (14 atoms, 5×5×5 k-mesh, bands at 32 k-points): 4.1 min on 16 vCPUs (AMD EPYC).", "Together these used 3.1 vCPU-hours."]}}